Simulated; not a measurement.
{"formula": "Cu9Au2Ge", "space_group": "P4/mmm", "property": "plasma frequency and Fermi velocity", "method": {"name": "r²SCAN", "program": "The DFT code and BoltzTraP2 26.3.1", "known_error": "In our tests on 28 metals, its plasma frequencies missed the measured ones by 13% in the median and were mostly too high, most of all in the magnets Fe and FeSn, at 1.7 and 2.6 times the measured."}, "notes": ["BoltzTraP2 interpolated the bands from 5759 irreducible k-points. The sums over the Fermi surface are at 300 K, without spin–orbit coupling. The plasma frequency is Drude's, unscreened. All electrons are taken to have one mean free path λ, which isn't calculated. Correlations that make electrons heavier are left out."], "structure": {"cell": {"a": 3.736, "c": 11.023}, "sites": [["Cu", "1a", 0, 0, 0], ["Cu", "2e", 0, 0.5, 0.5], ["Cu", "2g", 0, 0, 0.3287], ["Cu", "4i", 0, 0.5, 0.1598], ["Au", "2h", 0.5, 0.5, 0.3319], ["Ge", "1c", 0.5, 0.5, 0]], "relaxed_in": "r²SCAN", "starting_structure": "a calculated one from the Alexandria database"}, "values": {"plasma_frequency_eV": 7.52, "rms_fermi_velocity_1e5_m_per_s": 9.53, "resistivity_times_mean_free_path_1e-16_ohm_m2": 8.62, "lowest_plasma_frequency_eV": 7.42, "highest_plasma_frequency_eV": 7.57, "resistivity_times_mean_free_path_along_best_axis_1e-16_ohm_m2": 8.33, "resistivity_times_mean_free_path_along_worst_axis_1e-16_ohm_m2": 9.25}, "ground_state": {"method": "r²SCAN", "program": "dft", "energy_above_hull_meV_per_atom": 16, "magnetic_order": "none"}, "notes_on_the_results": {"notes": ["The plasma frequency is 7.57 eV in the ab plane and 7.42 along c, with a root mean square of 7.52. On their own k-mesh, these sums have 0.31 states per eV and atom at the Fermi level.", "The resistivity times λ is 8.33 × 10⁻¹⁶ Ω m² in the ab plane and 9.25 along c, with a harmonic mean of 8.62."]}, "run_times": {"this_property": ["r²SCAN single point with band energies (12 atoms, 288 k-points, bands at 60 k-points): 19 s on 4 vCPUs (AMD EPYC).", "r²SCAN single point with band energies, 20 runs (12 atoms, 288 k-points): from 12 s (bands at 140 k-points) to 38 s (bands at 320 k-points) on 16 vCPUs, summing to 8.0 min.", "BoltzTraP2, band interpolation and Boltzmann transport, 5 runs (12 atoms): from 19 s (8 bands, 355 irreducible k-points) to 41 s (7 bands, 2,166 irreducible k-points) on 4 vCPUs (AMD EPYC), summing to 2.1 min.", "BoltzTraP2, band interpolation and Boltzmann transport (12 atoms, 8 bands, 5,759 irreducible k-points): 2.8 min on 32 vCPUs (Intel Xeon).", "Together these used 3.8 vCPU-hours."]}}